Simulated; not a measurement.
{"formula": "BaTe3S6", "space_group": "Cmc2_1", "property": "orbital make-up of the electronic states", "method": {"name": "r²SCAN+rVV10, with Löwdin's projections of the states", "program": "our DFT code", "known_error": "In our tests on 61 crystals, our DFT code and VASP agreed within 0.05 eV on a centre and 1 point on a share nine times in ten, but another choice of orbitals often changes a share by 10 to 60% of itself, and typically moves a centre by 0.1 eV, or by 0.3 for an early metal's d and 0.7 for a metal's p."}, "notes": ["Our DFT code projects the states on free atoms' orbitals, made orthogonal by Löwdin's method, and our own script averages over energy, so counts and shares are approximate.", "A shell's centre is the mean energy of the middle 80% of its filled states, over all its element's atoms, and its marks are the means around their 10% and 90% points. Its count includes its share of the bonds, so a formally empty shell has one too.", "Energies are from the valence-band top, and states are counted down to −17 eV. A shell may have gaps between its marks, so its centre is a mean and needn't be a level. Weight in a distant band can pull a mark far out, and the centre too.", "The shares of the highest filled and the lowest empty state are means over any states that are degenerate with them. Those within 0.3 eV can differ, since a flatter band nearby can outweigh that state.", "The rest of the states lies in shells that aren't named, such as most elements' outer s, or in no orbital, as between the atoms. Most metals' empty p shells aren't projected on, so their neighbours' counts and shares take in part of that weight.", "The empty d shell of Ba is projected on for the shares, and not for the counts.", "The d shell of Ba is wide enough to take in part of the neighbours' states, so its weight in the filled states can be too high.", "These states are calculated without spin–orbit coupling, which would split Ba 5p and Te 5p.", "The remaining notes are on the crystal's structure and ground state.", "Without spin–orbit coupling, a narrow gap in r²SCAN+rVV10 of a compound of Sb, Te, Hg or Tl can be too wide as well as too narrow.", "With spin–orbit coupling a gap in r²SCAN+rVV10 is usually too narrow, so it needn't be nearer the real one than the gap without."], "values": {"filled_shells": {"Ba 5p": {"electrons_per_atom": 6.0, "centre_eV": -12.95, "lower_mark_eV": -13.6, "upper_mark_eV": -12.5}, "Te 5s": {"electrons_per_atom": 1.9, "centre_eV": -11.78, "lower_mark_eV": -15.6, "upper_mark_eV": -4.4}, "Te 5p": {"electrons_per_atom": 3.3, "centre_eV": null, "lower_mark_eV": null, "upper_mark_eV": -1.1}, "S 3p": {"electrons_per_atom": 4.7, "centre_eV": -3.05, "lower_mark_eV": -6.3, "upper_mark_eV": -1.4}}, "shares_within_0.3_eV_of_the_valence_band_top_percent": {"Te 5p": 59, "S 3p": 32, "Te 5s": 3, "Ba 5d": 3, "the rest": 3}, "shares_within_0.3_eV_of_the_conduction_band_bottom_percent": {"Te 5p": 49, "S 3p": 35, "Ba 5d": 3, "Te 5s": 2, "the rest": 11}, "shares_of_the_highest_filled_state_percent": {"S 3p": 56, "Te 5p": 32, "Te 5s": 8, "Ba 5d": 1, "the rest": 3}, "shares_of_the_lowest_empty_state_percent": {"Te 5p": 49, "S 3p": 34, "Te 5s": 3, "Ba 5d": 2, "the rest": 12}}, "structure": {"cell": {"a": 10.382, "b": 14.896, "c": 7.028}, "sites": [["Ba", "4a", 0, 0.2302, 0], ["Te", "4a", 0, 0.0494, 0.3922], ["Te", "8b", 0.1697, 0.4245, 0.6706], ["S", "4a", 0, 0.3191, 0.5324], ["S", "4a", 0, 0.4393, 0.9511], ["S", "8b", 0.1717, 0.0639, 0.85], ["S", "8b", 0.2163, 0.1906, 0.3269]], "relaxed_in": "r²SCAN+rVV10", "starting_structure": "a calculated one from the Alexandria database"}, "ground_state": {"method": "r²SCAN+rVV10", "program": "our DFT code", "energy_above_hull_meV_per_atom": 67, "magnetic_order": "none"}, "notes_on_the_results": {"notes": ["Part of Te 5p lies far down, among the s bands, which pull its lower mark down to −11.4 eV, and can pull its centre too, which comes out at −4.92 eV, so neither is given as a value.", "The highest energy at which Ba 5p holds most of the states is −12.58 eV, with no empty range between that and the next filled states."]}, "run_times": {"this_property": ["Our DFT code, r²SCAN+rVV10 single point with density of states, 2 runs (20 atoms, 4×4×4 k-mesh, 392-point k-mesh for the density of states): 84 to 91 s each on 16 vCPUs (AMD EPYC).", "Of these, the runs added for the analysis of the shells (methods run: r²SCAN+rVV10) used 24 vCPU-minutes.", "Of these, the runs added for the analysis of the band edges (methods run: r²SCAN+rVV10) used 22 vCPU-minutes.", "A calculation may also rest on runs that weren't added for it."]}}